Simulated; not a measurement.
{"formula": "Ba3Pd2Pt7", "space_group": "R-3m", "property": "electric field gradients and quadrupole couplings", "method": {"name": "r²SCAN", "program": "our DFT code", "known_error": "These runs use's own PAW data, which differ from the ground state's."}, "notes": ["The gradients are for atoms at rest. Vzz is the tensor's principal value of largest size. A coupling is the size of eQVzz/h, for the isotope's tabulated quadrupole moment Q (Stone, IAEA, INDC(NDS)-0833, 2021). A site's number counts its element's sites in the structure's order.", "Spin–orbit coupling is left out, which can move the gradients at and beside Pt. In our tests it moved some heavy elements' by next to nothing, and Bi's in Bi₂Se₃ by over half."], "caution": "Some of these results are doubtful; see the notes after them.", "structure": {"cell": {"a": 5.56, "c": 27.211}, "sites": [["Ba", "3a", 0, 0, 0], ["Ba", "6c", 0, 0, 0.1408], ["Pd", "6c", 0, 0, 0.3312], ["Pt", "3b", 0, 0, 0.5], ["Pt", "18h", 0.1666, 0.8334, 0.251]], "relaxed_in": "r²SCAN", "starting_structure": "a calculated one from the Alexandria database"}, "values": {"sites": {"Ba1": {"Vzz_1e21_V_per_m2": 10.1, "asymmetry": 0.0, "isotope": "137Ba", "quadrupole_coupling_size_MHz": 57.8, "highest_NQR_line_MHz": 28.9}, "Ba2": {"Vzz_1e21_V_per_m2": 0.03}, "Pd": {"Vzz_1e21_V_per_m2": -6.89, "asymmetry": 0.0, "isotope": "105Pd", "quadrupole_coupling_size_MHz": 110, "highest_NQR_line_MHz": 33.0}, "Pt1": {"Vzz_1e21_V_per_m2": -25.4, "asymmetry": 0.0, "Vzz_axis": "along c"}, "Pt2": {"Vzz_1e21_V_per_m2": -22.7, "asymmetry": 0.46, "Vzz_axis": "at 40° to its shortest bond (to Pd)"}}}, "ground_state": {"method": "r²SCAN", "program": "our DFT code", "energy_above_hull_meV_per_atom": 0, "magnetic_order": "none"}, "notes_on_the_results": {"notes": ["By Löwdin's projections in our DFT code, Pt1's d orbitals hold 9.00 electrons, and dxy + dx²−y² − (dxz + dyz)/2 − dz² is +0.21, with z along the axis of Vzz; Pt2's d orbitals hold 9.02 electrons, and dxy + dx²−y² − (dxz + dyz)/2 − dz² is +0.18, with z along the axis of Vzz. These counts move charge from anions to cations, so they compare only between sites with like neighbours, and to about 0.03 electron. A positive imbalance makes Vzz more positive, but uneven p orbitals, which aren't counted, often outweigh it.", "The gradient at Pd, Pt1 and Pt2 is what is left of large parts that cancel. In our repeats of gradients over 0.3 × 10²¹ V/m² that passed our other checks, our DFT code's and VASP's sizes differed by over a quarter at 3 of 36 sites of Pd.", "At Ba1, Ba2 and Pd, a coarser mesh of k-points may change the gradient by up to a quarter, or by 0.04 × 10²¹ V/m² where it is small.", "We haven't compared a gradient at Pt1 and Pt2 with measurement, so the known error doesn't cover it.", "At Ba2 the asymmetry comes out as 0.00, and 137Ba's coupling and highest NQR line as 0.146 and 0.073 MHz. Only Vzz is given as a value, and it shows only that the gradient is near zero, since in a metal so small a one may be mostly the k-mesh's noise."]}, "run_times": {"this_property": ["Our DFT code, r²SCAN single point with electric field gradients (12 atoms, 864 k-points): 66 s on 4 vCPUs (Intel Xeon).", "Our DFT code, r²SCAN single point with electric field gradients on a coarser k-mesh as a check (12 atoms, 392 k-points): 59 s on 4 vCPUs (Intel Xeon).", "Our DFT code, r²SCAN single point (12 atoms, 392 k-points): 42 s on 4 vCPUs (AMD EPYC).", "Together these used 11 vCPU-minutes."]}}